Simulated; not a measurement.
{"formula": "BaRhZn2In", "space_group": "P4/mmm", "property": "Bader charges", "method": {"name": "r²SCAN, with Bader's analysis of the density", "program": "our DFT code", "known_error": "In our tests on over 100 crystals, our DFT code's and VASP's mean charges of an element differed by 0.01 e in the median, and by about 0.3 e at most, in perchlorates, where our DFT code's match a calculation with all the electrons."}, "notes": ["A Bader charge is not an oxidation state: in a salt it's usually smaller, and in an alloy it also counts how the atoms share the space.", "Our own script averages the atoms' charges, and gives any maximum of the density on a bond between two like atoms of a non-metal or metalloid to those atoms.", "Electrons between the atoms, as in an electride, count as an atom's unless the density has a maximum there."], "values": {"mean_charges_e": {"Ba": 1.22, "Rh": -1.1, "Zn": -0.04, "In": -0.04}, "mean_basin_volumes_Å3": {"Ba": 28.6, "Rh": 23.5, "Zn": 21.9, "In": 27.4}}, "structure": {"cell": {"a": 4.937, "c": 5.063}, "sites": [["Ba", "1a", 0, 0, 0], ["Rh", "1d", 0.5, 0.5, 0.5], ["Zn", "2e", 0, 0.5, 0.5], ["In", "1c", 0.5, 0.5, 0]], "relaxed_in": "r²SCAN", "starting_structure": "a calculated one from the Alexandria database"}, "ground_state": {"method": "r²SCAN", "program": "our DFT code", "energy_above_hull_meV_per_atom": 73, "magnetic_order": "none"}, "run_times": {"this_property": ["Our DFT code, r²SCAN single point with Bader charges (5 atoms, 686 k-points): 17 s on 4 vCPUs (AMD EPYC)."]}}